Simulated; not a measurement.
{"formula": "Li4ScF7", "space_group": "F-43m", "property": "relaxed structure and formation energy", "method": {"name": "r²SCAN", "program": "dft", "known_error": "On oxides and halides in our tests, it missed measured formation enthalpies by 0.07 eV per atom and volumes by 1% on average. Its competing phases and elements may have used any of our builds. Put on one zero, their energies agreed within 0.13 meV per atom in nine of ten, but about one magnetic run in fifty ended in another state."}, "notes": ["A learned potential took the relaxation's first steps, and DFT finished it. No distortion of lower symmetry was looked for, except any that an order of spins or orbitals brings, so the crystal may be unstable against one.", "The hull is built from a list of measured and predicted phases of these elements, in the same method. Most of those were relaxed by a learned potential and then loosely by DFT, which in a few left the potential's cell as it was.", "In our tests the cohesive energies of 22 transition metals missed by 0.4 eV per atom on average, and a compound carries its elements' errors in proportion.", "A label such as F1 counts that element's sites, in the structure's order.", "The formation energy is relative to bcc Li, hcp Sc (ferromagnetic in r²SCAN, unlike the real metal; the moments lower that metal by about 40 meV per Sc atom) and F₂ molecules.", "Our list of phases has no other structure of this formula, so none was compared.", "The gap of a halide in r²SCAN is typically 25 to 35% too narrow, by our tests."], "structure": {"cell": {"a": 8.393}, "sites": [["Li", "16e", 0.3745, 0.3745, 0.3745], ["Sc", "4a", 0, 0, 0], ["F", "4c", 0.25, 0.25, 0.25], ["F", "24f", 0.2422, 0, 0]], "relaxed_in": "r²SCAN", "before_relaxation": {"source": "a calculated one, made by putting other elements into a structure from the Materials Project or the Crystallography Open Database and relaxing it with the learned potential PET-OMat", "space_group": "F-43m", "cell": {"a": 8.523}, "sites": [["Li", "16e", 0.3741, 0.3741, 0.3741], ["Sc", "4a", 0, 0, 0], ["F", "4c", 0.25, 0.25, 0.25], ["F", "24f", 0.2413, 0, 0]]}}, "values": {"formation_energy_eV_per_atom": -3.516, "energy_above_hull_meV_per_atom": 21, "cohesive_energy_eV_per_atom": 4.89, "band_gap_eV": 7.76, "gap_is_direct": false, "least_direct_gap_eV": 7.77, "density_g_per_cm3": 2.31, "volume_Å3_per_atom": 12.32, "magnetic_order": "none", "dimensions_of_bonding": 3, "is_polar": false, "nearest_neighbours_Å": {"Li–F": 1.81, "Sc–F": 2.03}, "neighbours": {"Li": "4 F (1 at 1.81 and 3 at 1.86 Å) [LiF₄ tetrahedron]", "Sc": "6 F at 2.03 Å [ScF₆ octahedron]", "F1": "4 Li at 1.81 Å", "F2": "2 Li at 1.86 Å and 1 Sc at 2.03 Å"}, "shortest_distances_of_other_pairs_Å": {"Li–Li": 2.95, "Li–Sc": 3.48}, "lowest_mixture_of_other_formulas": [{"formula": "LiF", "space_group": "Fm-3m", "share_of_atoms": 0.5, "formation_energy_eV_per_atom": -3.171, "structure_is_from": "the Materials Project"}, {"formula": "LiScF4", "space_group": "I4_1/a", "share_of_atoms": 0.5, "formation_energy_eV_per_atom": -3.904, "structure_is_from": "the Materials Project"}], "energy_above_that_mixture_meV_per_atom": 21}, "notes_on_the_results": {"notes": ["Through its 4 F, Li shares corners with 6 Li (Li–F–Li 107 to 109°) and 3 Sc. Through its 6 F, Sc shares corners with 12 Li.", "No moments survive from a start with parallel spins.", "The band gap is indirect, from Γ to X. The least direct gap lies at Γ."]}, "run_times": {"relaxation_and_ground_state": ["The learned potential PET-MAD, first guess at the structure, which DFT may not use (12 atoms): 17 s on 4 vCPUs (AMD EPYC).", "r²SCAN single point, 2 runs (12 atoms): 5 s (4×4×4 k-mesh, spin-polarised) and 8 s (7×7×7 k-mesh) on 4 vCPUs (Intel Xeon).", "r²SCAN relaxation (12 atoms, 4×4×4 k-mesh, 4 steps): 7 s on 4 vCPUs (Intel Xeon 6975P-C).", "r²SCAN single point with band energies, 2 runs (12 atoms, 4×4×4 k-mesh): 8 s (bands at 11 k-points) and 10 s (bands at 33 k-points) on 4 vCPUs (Intel Xeon 6975P-C).", "Together these used 3.7 vCPU-minutes."]}}